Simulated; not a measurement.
{"film": "amorphous InGaZnO₄", "defect": "one added O", "series": "Added O atoms in amorphous InGaZnO₄, from site to site", "method": "Plane-wave PAW DFT in our DFT code, at the one k-point (¼, ¼, ¼) and at the film's own fixed lattice. r²SCAN found the structures, with the middle of a smooth cutoff at 330 eV in the searches and then at 540 eV. HSE06, DD-PBE0 and HISS are single points at those structures, at 510 eV. DD-PBE0 has 1/ε∞ = 0.276 of exact exchange, by the film's calculated ε∞, and HISS is a double range-separated hybrid. An even number of electrons was relaxed without spin, and then tested for a lower magnetic state in r²SCAN, but in the hybrids only at a peroxide's saddles with a narrow gap. \"HSE06, relaxed\" is no single point, but has each structure converged again in HSE06. At each charge DFT relaxed starting structures about the site. Where a first round of those gave a form of the wanted sort, with an even number of electrons, a learned potential proposed more. The lowest form of that sort was taken, which needn't be the lowest in the cell. Where hops were searched, it then settled, step by step, into any lower minimum that it reaches with its charge kept, either over less than 0.2 eV or, if that minimum is no hop away, by a way no higher than its lowest hop. The film wasn't annealed about it. At −2 the added O is an oxide ion like the rest, and is taken to be the one that is left over when all O are matched to the perfect film's sites by the least movement. At 0 two O are bonded, as a peroxide. The first starts lay within about 3.5 Å of the chosen O, and were followed wherever they relaxed to. The charge −1, which has one hole within 4.2 Å of the added O, was searched from their forms. A single hole counts as trapped if two atoms have at least 0.45 of its spin in r²SCAN, by Hirshfeld's moments. r²SCAN tends to spread a hole, and to distort the film too little about it. It may find none where a hybrid would, and the hybrids' single points may bind one too weakly. That, or a missed form, would make the correlation energy U too low. So a hole was also relaxed in HSE06 directly, with the metals pushed back from one O near the defect, and the spin set there. It began from r²SCAN's lowest minimum, or from the form with no hole, and r²SCAN's starts may include its result. In \"HSE06, relaxed\", levels and comparisons between sites take the lower of the two forms, unless that hole went over 4.2 Å away. Where it's over 0.1 eV the lower, those comparisons leave out the other methods' values that involve this charge, as a film's means always do. They leave out those values in every method where HSE06's hole didn't stay at the defect, and r²SCAN's lies over 0.2 eV above one that spread or went elsewhere. A formation energy has the Fermi level at the same method's conduction edge, counts O from ½O₂ at rest, and has Kumagai and Oba's correction for a charge's images. A level (q/q′) is the Fermi level at which those charges' lowest forms tie. Unless they say otherwise, levels are counted from the same method's conduction edge in the perfect cell, with its atoms at rest, so a positive one is in the band. The valence edge is that cell's highest filled level, and a level under it means that the holes would rather be in the band. Two charges' forms may lie at different places, and what is calculated from both then includes the energy of that move. The edges are from a 2×2×2 mesh through Γ. Electrons that spread over more than a quarter of the atoms are the band's, and give no value. Atoms' charges and spins, lengths and harmonic wavenumbers are r²SCAN's, the last with all but the defect's own atoms held. A free energy adds the ideal gases, those atoms' modes and an O₂'s spin states, less the chosen O's three modes for each O of the film that those atoms include or replace, and no other change in the film's vibrations or edges. To see whether the glass itself had relaxed, each of r²SCAN's forms was undone and relaxed, which can miss a gain. A form one hop away wasn't, and may include one. It's the end of a hop that was recorded, and others may end lower. In, Ga and Zn count as bonded to O, F or N within 2.65, 2.35 and 2.5 Å, and to Cl within 0.35 more. Two anions are bonded within 2.1 Å, or 2.3 with Cl. A metal's count of O leaves out an added O₂. Its bond to O is broken or made if it passes that length by 0.15 Å on both sides. Coordinates are in Å from the middle of the defect's anions, or from the O that has most of a lone hole, as are a form's distances to the chosen site and to other forms. The film's change leaves out any atom that is added or taken out, with its bonds.", "film's_making": "The film is modelled by 8 cubic, periodic and stoichiometric cells of 168 atoms, with no surface and no hydrogen of their own. A learned potential cooled each from a melt, at 10 K/ps from 1,900 to 700 K, at no pressure. r²SCAN relaxed the cells to zero pressure, though a cube keeps a shear stress of about 1 GPa, and aged them: it put a vacancy (neutral, and +2) or a proton at each O, or a hydride beside each metal atom, relaxed, undid that and relaxed again, and kept any form that was over 0.04 eV lower with no O–O or metal–metal bond. A wider search can still find lower ones. A sputtered or ALD film isn't made so, and its structure may differ.", "known_errors": "At 30 sites of ten such defects in three compositions, r²SCAN's search was repeated with up to twice the starts and other random shakes. Of their 55 forms, 51 kept their energy within 0.05 eV. The other four differed by 0.3 to 0.5 eV (20 to 35% of r²SCAN's mean gap), two each way, so a search can miss a lower form. In cells four times as large, relaxed again in r²SCAN at the lower cutoff and with no new search, 55 formation energies moved by 0.13 eV, and 39 levels by 0.12 (root mean squares; both about 9% of that gap). Those of charged added O, of two holes and of two trapped electrons moved by up to 0.5. At the same structures, 16 r²SCAN levels differed in VASP by 0.04 eV, and 47 formation energies by 0.08 (root mean squares; 3 and 6% of that gap). From each method's conduction edge, 27 two-electron levels of added O, and of N, F or Cl in an O's place, lay on average 0.60 eV higher in r²SCAN than in the RPA with G₀W₀'s edge, and 0.42 higher in HSE06 (20 and 14% of G₀W₀'s gap). DD-PBE0's and HISS's differed from the RPA's by 2 and 4% of it (root mean squares).", "lab_check": "No energy or level of this defect in an amorphous film was compared with a measurement, so those and their trends with composition are unchecked. We found no sound measured energy of a peroxide of In, Ga or Zn. In crystals, the enthalpies of making Li₂O₂, SrO₂ and BaO₂ from their metals' oxides and O₂ were compared with measured ones, at 298 K and with r²SCAN's harmonic modes. HSE06's were too high by 0.29 eV for each added O (a root mean square; 49% of their size), which misses our bar of 0.2 eV, DD-PBE0's by 49%, HISS's by 41% and r²SCAN's by 27%. HSE06's changes between metals were off by 17% of the measured changes, within our bar of 50%. HSE06's gap of amorphous InGaZnO₄ is 21% under measured ones, and DD-PBE0's and HISS's are 8 to 9% over.", "cell": {"atoms": "In24 Ga24 Zn24 O96", "side_Å": 12.92, "film's_density_g/cm³": 5.84}, "site": "cell 3, site 110, an O that was chosen at random, apart from its cell's others", "cell's_gap_eV": {"r²SCAN": 1.26, "HSE06": 2.38, "DD-PBE0": 3.33, "HISS": 3.27, "HSE06, relaxed": 2.4}, "calculated_static_permittivity_in_the_correction": 13.1, "charges": [{"charge": "0", "starting_structures": "42", "it_is": "a peroxide ion", "bonds": ["O–O at 1.485 Å"], "its_anions": [{"atom": "O", "its_metals_(and_how_many_O_each_has)": "In at 2.16 Å (6 O), In at 2.40 Å (6 O)", "Bader_charge_e": -0.66}, {"atom": "O", "its_metals_(and_how_many_O_each_has)": "Ga at 1.86 Å (4 O), In at 2.24 Å (6 O)", "Bader_charge_e": -0.72}], "from_the_chosen_site_Å": 2.88, "film's_change": {"furthest_move": "O by 0.61 Å", "move_over_0.5_Å": "1 O", "bonds_broken": "1 In–O and 1 Zn–O", "bonds_made": "1 Ga–O"}, "atoms_within_3.5_Å_xyz": "O -0.43 -0.60 -0.09; O 0.43 0.60 0.09; Ga 2.10 -0.22 0.09; In -0.38 -1.92 1.62; In -0.17 1.66 1.96; O 1.88 -2.02 0.52; In -2.81 -0.29 -0.04; O -2.22 1.56 0.99; O -0.07 -0.28 2.99; O -2.33 0.21 -2.04; O -2.41 -1.37 1.71; Zn -0.99 1.45 -2.75; O -0.92 2.82 -1.41; O 2.76 -0.08 1.86", "its_own_atoms'_wavenumbers_cm⁻¹": [874, 569, 408, 299, 282, 210], "to_add_for_a_free_energy_eV": {"against": "0.2 bar of O₂"}}, {"charge": "−1", "starting_structures": "8, of which 6 spread the hole over many atoms", "its_anions": [{"atom": "O", "its_metals_(and_how_many_O_each_has)": "Zn at 1.94 Å (5 O), Zn at 1.96 Å (5 O), Zn at 2.04 Å (4 O), Zn at 2.05 Å (6 O)", "Bader_charge_e": -1.16, "spin": 0.24}], "atoms_with_at_least_0.1_of_the_hole's_spin": [{"atom": "O", "its_metals_(and_how_many_O_each_has)": "Zn at 1.88 Å (4 O), Zn at 2.00 Å (5 O), In at 2.13 Å (5 O), Zn at 2.33 Å (6 O)", "Bader_charge_e": -1.13, "spin": 0.26, "is_the_defect's_own_atom": false}, {"atom": "O", "its_metals_(and_how_many_O_each_has)": "Zn at 1.94 Å (5 O), Zn at 1.96 Å (5 O), Zn at 2.04 Å (4 O), Zn at 2.05 Å (6 O)", "Bader_charge_e": -1.16, "spin": 0.24, "from_the_first_Å": 2.65, "is_the_defect's_own_atom": true}, {"atom": "O", "its_metals_(and_how_many_O_each_has)": "Ga at 1.81 Å (4 O), Zn at 1.86 Å (4 O), Zn at 2.03 Å (5 O)", "Bader_charge_e": -1.23, "spin": 0.1, "from_the_first_Å": 5.29, "is_the_defect's_own_atom": false}], "from_the_chosen_site_Å": 7.63, "film's_change": {"furthest_move": "Zn by 0.77 Å", "move_over_0.5_Å": "1 Zn and 1 O", "bonds_broken": "1 In–O and 1 Zn–O"}, "of_which_the_images'_correction_in_r²SCAN_eV": 0.11, "the_hole_as_it_relaxed_in_HSE06_directly,_with_that_method's_lengths_and_spins": {"its_anions": [{"atom": "O", "spin": 0.45}], "atoms_with_at_least_0.1_of_the_hole's_spin": [{"atom": "O", "spin": 0.45, "is_the_defect's_own_atom": true}, {"atom": "O", "spin": 0.31, "from_the_first_Å": 2.51, "is_the_defect's_own_atom": false}, {"atom": "O", "its_metals_(and_how_many_O_each_has)": "Ga at 1.81 Å (4 O), Zn at 1.85 Å (4 O), Zn at 2.01 Å (5 O)", "spin": 0.11, "from_the_first_Å": 2.62, "is_the_defect's_own_atom": false}], "from_the_chosen_site_Å": 7.56, "from_the_other_charges'_forms_Å": {"0": 6.7, "−2": 0.1}, "film's_change": {"furthest_move": "Zn by 0.73 Å", "move_over_0.5_Å": "1 Zn", "bonds_broken": "1 In–O and 1 Zn–O"}}}, {"charge": "−2", "starting_structures": "39", "it_is": "an oxide ion", "its_anions": [{"atom": "O", "its_metals_(and_how_many_O_each_has)": "Zn at 1.92 Å (5 O), Zn at 1.97 Å (5 O), Zn at 1.99 Å (4 O), Zn at 2.00 Å (5 O)", "Bader_charge_e": -1.3}], "from_the_chosen_site_Å": 7.61, "film's_change": {"furthest_move": "Zn by 0.81 Å", "move_over_0.5_Å": "1 Zn, 1 O and 1 In", "bonds_broken": "1 In–O and 1 Zn–O"}, "its_own_atoms'_wavenumbers_cm⁻¹": [558, 511, 301], "highest_filled_Kohn–Sham_level,_where_it's_over_the_valence_edge_and_lies_at_the_defect,_from_the_conduction_edge_eV": {"r²SCAN": -0.72, "HSE06": -1.84, "DD-PBE0": -2.79, "HISS": -2.72, "HSE06, relaxed": -1.92}, "of_which_the_images'_correction_in_r²SCAN_eV": 0.45, "to_add_for_a_free_energy_eV": {"against": "0.2 bar of O₂", "100 °C": 0.39}}], "between_the_charges'_forms_in_r²SCAN_Å": {"0 and −1": 6.7, "0 and −2": 6.6, "−1 and −2": 0.1}, "levels_from_the_conduction_edge_eV": {"(0/−1)": {"r²SCAN": -1.27, "HSE06": -0.96, "DD-PBE0": -1.31, "HISS": -1.21, "HSE06, relaxed": -1.04}}, "those_levels_over_the_valence_edge_eV": {"(0/−1)": {"r²SCAN": -0.01, "HSE06": 1.42, "DD-PBE0": 2.02, "HISS": 2.06, "HSE06, relaxed": 1.36}}, "stablest_of_these_charges_at_the_conduction_edge,_before_any_hop": {"r²SCAN": "−2", "HSE06": "−2", "DD-PBE0": "−2", "HISS": "−2", "HSE06, relaxed": "−2"}, "those_methods_agree_on_it": true, "notes": ["In r²SCAN the level (0/−1) is under the valence edge, so that charge's holes would rather be in the band."], "note_on_the_runs": "A run of rough relaxations has up to four, with the time of all and the steps of the longest.", "run_times": ["rough r²SCAN relaxations of a search, in our DFT code, 34 runs (168 to 169 atoms): 67 to 3,452 s each on 4 vCPUs (AMD EPYC, Intel Xeon).", "relaxations with a learned potential, and not DFT, 2 runs (169 atoms): 7 s each on one shared H100.", "r²SCAN relaxation and single point, in our DFT code, 7 runs (168 to 169 atoms): 174 to 1,411 s each on 8 vCPUs (AMD EPYC, Intel Xeon).", "single points in HSE06, DD-PBE0, HISS, with the search for lower states, in our DFT code, 3 runs (169 atoms): 43 to 141 s each on one H100.", "HSE06 relaxation and single point, in our DFT code, 4 runs (169 atoms): 24 to 85 s each on one H100.", "r²SCAN force constants by finite differences, in our DFT code, 3 runs (168 to 169 atoms): 258 to 776 s each on 8 vCPUs (AMD EPYC, Intel Xeon).", "the molecule O₂ in each method, in our DFT code (2 atoms): 231 s on 8 vCPUs (AMD EPYC).", "single points in HSE06, DD-PBE0, HISS, with the search for lower states, in our DFT code (168 atoms): 38 s on one H200.", "HSE06 relaxation and single point, in our DFT code (168 atoms): 26 s on one H200.", "single points in r²SCAN, HSE06, DD-PBE0, HISS, with the search for lower states, in our DFT code (168 atoms): 125 s on one H200.", "single points in HSE06, with the search for lower states, in our DFT code (168 atoms): 37 s on one H200."]}